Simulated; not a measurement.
{"formula": "Zr2TaFe8Al", "space_group": "R3m", "property": "magnetocrystalline anisotropy and orbital moments", "method": {"name": "r²SCAN with spin–orbit coupling, in the projected form, by second variation, summed by tetrahedra, without the spins' canting", "program": "dft", "known_error": "On 20 ferromagnetic metals in our tests, given their measured structures and orders, it had the measured easy direction for 16 and the anisotropy constant within a factor of two for 10, but another order can reverse its sign. r²SCAN has no unique form for spins that can tilt. On 60 random magnets with small cells, in the DFT code but with smearing, older PAW data and coarser k-meshes, the spin–orbit part in its multicollinear form, which we trust less, differed from the projected form's by a median of 21%, and had the other sign for 6."}, "notes": ["The anisotropy field is 2K/M, the magnetic hardness is √(K/μ₀M²), and the bound on the energy product is for a coercivity as large as that field.", "With so heavy an element, second variation can be a third off a self-consistent result.", "The anisotropy is for 0 K, and includes the dipolar energy. We haven't tested the orbital moments against measurements.", "An element's sites are numbered as they come in the structure.", "The remaining notes are on the crystal's structure and ground state.", "r²SCAN puts the magnetic metals Cr, Fe and Co too low in energy beside many of their compounds, so one that has been made can seem unstable, most of all where that element is among its competing phases.", "The magnetic orders were compared without spin–orbit coupling, which is strong on Ta, and can change which is lowest.", "r²SCAN can give a metal moments that are too large, or that the real one lacks, and can choose the wrong order."], "structure": {"cell": {"a": 4.908, "c": 24.036}, "sites": [["Zr", "3a", 0, 0, 0], ["Zr", "3a", 0, 0, 0.4957], ["Ta", "3a", 0, 0, 0.6222], ["Fe", "3a", 0, 0, 0.3097], ["Fe", "3a", 0, 0, 0.8096], ["Fe", "9b", 0.1669, 0.8331, 0.8935], ["Fe", "9b", 0.168, 0.832, 0.3931], ["Al", "3a", 0, 0, 0.124]], "relaxed_in": "r²SCAN", "starting_structure": "a calculated one, made by putting other elements into a structure from the Materials Project or the Crystallography Open Database and relaxing it with the learned potential PET-OMat"}, "values": {"anisotropy_constant_MJ_per_m3": 1.88, "anisotropy_energy_meV_per_magnetic_atom": 0.25, "easy_axis": "c", "direction_is_clear_of_the_k_point_error": true, "anisotropy_field_T": 4.4, "magnetic_hardness_parameter": 1.45, "bound_on_the_energy_product_kJ_per_m3": 225, "spin_magnetisation_T": 1.06, "orbital_moments_μB": {"spins along c": {"Zr1": -0.038, "Zr2": -0.012, "Ta": 0.002, "Fe1": 0.06, "Fe2": 0.049, "Fe3": 0.049, "Fe4": 0.044, "Al": -0.003}, "spins along a": {"Zr1": -0.026, "Zr2": -0.032, "Ta": -0.013, "Fe1": 0.043, "Fe2": 0.049, "Fe3": 0.05, "Fe4": 0.049, "Al": -0.003}}}, "ground_state": {"method": "r²SCAN", "program": "dft", "energy_above_hull_meV_per_atom": 32, "magnetic_order": "ferrimagnetic"}, "notes_on_the_results": {"notes": ["Spin–orbit coupling is added to the collinear state by second variation. In r²SCAN the spin moments within atomic spheres are Zr1 −0.53, Zr2 −0.61, Ta −0.74, Fe1 2.47, Fe2 2.38, Fe3 2.42, Fe4 2.41, Al −0.13 μB. The magnetic atoms are taken to be those of Fe1, Fe2, Fe3 and Fe4.", "The easy axis is c. Spins at right angles to it, along a, cost 0.246 meV per magnetic atom more, so K = 1.88 MJ/m³, to within about 0.10 from the k-points and how they are summed.", "In meV per magnetic atom, the energy along a less that along c is made of +0.236 from spin–orbit coupling in second variation with smearing, +0.009 from removing the smearing and +0.000 from the dipolar fields between the atoms (without a sample's shape). Half the change in each element's spin–orbit energy is Zr +0.012, Ta +0.206, Fe +0.016, Al −0.001. That splits what two elements cause together equally between them, and would add up to the first part if second order were exact.", "Orbital moments are means over a site's atoms, projected on orthogonalised (Löwdin) atomic orbitals, in second variation, and positive where parallel to the atom's spin.", "The dipolar part is summed over the spin density of the run without spin–orbit coupling. It leaves out each atom's field on itself, taking an atom to be all the points that lie nearest to it.", "In its projected form, r²SCAN sees the spin density only along the direction that is being tested, so a tilt of the spins away from that direction has no exchange field. Symmetry lets the spins cant when they lie along some of these directions. The projected form leaves out the energy of that canting, which can exceed the whole anisotropy, and reverse its sign.", "The finest k-mesh has 2,048 points. The directions' energies are summed on it by tetrahedra, which have no smearing but converge more slowly with the k-mesh. The density, the spin and orbital moments and the elements' shares have a Gaussian smearing of 0.1 eV. The PAW data and the cutoff, of 561 eV, are the defaults of the DFT code."]}, "run_times": {"this_property": ["r²SCAN single point (12 atoms, 256 k-points, spin-polarised): 41 s on 4 vCPUs (Intel Xeon).", "NumPy and SciPy, dipolar sum over the spin density: 7 s on 4 vCPUs (Intel Xeon).", "r²SCAN single point with force-theorem magnetic anisotropy, continued from the converged state (12 atoms, 256 k-points, 2,048-point k-mesh for the non-self-consistent bands, spin-polarised): 7.6 min on 4 vCPUs (Intel Xeon).", "Together these used 34 vCPU-minutes."]}}